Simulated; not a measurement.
{"formula": "Sr2GaSi", "space_group": "P2_1/m", "property": "plasma frequency and Fermi velocity", "method": {"name": "r²SCAN", "program": "The DFT code and BoltzTraP2 26.3.1", "known_error": "In our tests on 28 metals, its plasma frequencies missed the measured ones by 13% in the median and were mostly too high, most of all in the magnets Fe and FeSn, at 1.7 and 2.6 times the measured."}, "notes": ["BoltzTraP2 interpolated the bands from 670 irreducible k-points. The sums over the Fermi surface are at 300 K, without spin–orbit coupling. The plasma frequency is Drude's, unscreened. All electrons are taken to have one mean free path λ, which isn't calculated. Correlations that make electrons heavier are left out."], "caution": "The crystal's structure or ground state is in some doubt; see the notes after the results.", "values": {"plasma_frequency_eV": 2.13, "rms_fermi_velocity_1e5_m_per_s": 3.16, "resistivity_times_mean_free_path_1e-16_ohm_m2": 36.9, "lowest_plasma_frequency_eV": 1.25, "highest_plasma_frequency_eV": 2.55, "resistivity_times_mean_free_path_along_best_axis_1e-16_ohm_m2": 26.4, "resistivity_times_mean_free_path_along_worst_axis_1e-16_ohm_m2": 87.7}, "structure": {"cell": {"a": 6.346, "b": 4.211, "c": 9.236, "beta": 107.55}, "sites": [["Sr", "2e", 0.2071, 0.25, 0.4286], ["Sr", "2e", 0.713, 0.25, 0.9312], ["Ga", "2e", 0.6545, 0.25, 0.2808], ["Si", "2e", 0.1579, 0.25, 0.7815]], "relaxed_in": "r²SCAN", "starting_structure": "a calculated one from the Alexandria database"}, "ground_state": {"method": "r²SCAN", "program": "dft", "energy_above_hull_meV_per_atom": 12, "magnetic_order": "none"}, "notes_on_the_results": {"notes": ["The plasma frequency is 2.55 eV at 20° from the normal to the ab plane, 2.35 along b and 1.25 at 20° from a, with a root mean square of 2.13. On their own k-mesh, these sums have 0.51 states per eV and atom at the Fermi level.", "The resistivity times λ is 26.4 × 10⁻¹⁶ Ω m² at 2° from [101], 31.2 along b and 87.7 at 20° from a, with a harmonic mean of 36.9.", "The remaining notes are on the crystal's structure and ground state.", "Another structure of this formula, one from the Materials Project in space group Amm2, lies 9 meV per atom below the crystal."]}, "run_times": {"this_property": ["r²SCAN single point with band energies, 5 runs (8 atoms, 200 k-points): from 8 s (bands at 95 k-points) to 14 s (bands at 320 k-points) on 16 vCPUs (AMD EPYC), summing to 61 s.", "BoltzTraP2, band interpolation and Boltzmann transport, 3 runs (8 atoms, 4 bands): from 3 s (95 irreducible k-points) to 4 s (670 irreducible k-points) on 4 vCPUs (AMD EPYC), summing to 10 s.", "Together these used 17 vCPU-minutes."]}}